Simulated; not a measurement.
{"material": "amorphous Hf₈₂Si₁₈ oxide", "family": "amorphous high-κ oxides", "design": {"base": "Hf", "second": "Si", "second_percent": 18, "third": null, "third_percent": 0, "fourth": null, "fourth_percent": 0, "nitrogen": 0}, "nominal_atomic_percent": {"Hf": 27.33, "O": 66.67, "Si": 6.0}, "method": "One cell of this glass, which learned potentials quenched from the melt and DFT then relaxed. One cell's values scatter about the glass's. Springs kept the hot anions from pairing. So fast a quench leaves more disorder than a real glass has, and the composition may really crystallise or unmix. VASP then calculated the cells in r²SCAN+rVV10 at one k-point, without spin. A cell counts as relaxed if no force is over 0.15 eV/Å. A learned potential proposes how the ions follow a strain or a field, and directions in which it slides are pinned. That can leave one cell's modulus a fifth too high. The moduli are Voigt's averages, an upper bound. Neighbours are counted within 1.32 times the cation's usual distance to its three nearest anions, and their means are over the cations. The mean bond length averages each kind of bond's median. The formation energy is from the elements' crystals and molecules, whose runs had their own cutoff and k-meshes, with no correction. The electrons' responses are plain r²SCAN's. The spectrum is of independent electrons on a finer mesh, with the empty bands raised by HSE06's shift. Tauc's line is fitted where α is 30,000 to 200,000 per cm, and no gap is given where it ends well below the cells' lowest transitions. The index is at 633 nm, from ε∞ in a finite field, with that spectrum's dispersion.", "check_against_measurements": {"summary": "Against measurements on dense films and bulk glasses of oxides and oxynitrides, this method's mean error, and its root-mean-square error in a change, were: density 1% low and 5% (45 cases); Young's modulus 18% low and 21% (29 cases); index 1% high and 3% (34 cases); dielectric constant κ 3% low and 37% (76 cases); Tauc gap 13% low and 23% (31 cases, and 1 with no value). Over amorphous materials of all sorts, they were 1% high and 2% for 50 bond lengths, and 1% high and 13% for 53 coordination numbers. No formation energy or thermal conductivity was compared.", "properties": {"density": {"bar": "met", "least_change_taken_as_resolved": "12%"}, "Young's modulus": {"bar": "missed, with an error in a change of 21% (23% among films), against a bar of 11% and 64% for predicting no change", "least_change_taken_as_resolved": "26%"}, "refractive index": {"bar": "missed, with an error in a change of 4.1% among films, against a bar of 3.5% and 19% for predicting no change", "least_change_taken_as_resolved": "7%"}, "dielectric constant κ": {"bar": "missed, with an error in a change of 37% (45% among films), against a bar of 15% and 90% for predicting no change", "least_change_taken_as_resolved": "57%"}, "Tauc gap": {"bar": "missed, with an error in a change of 23%, against a bar of 9% and 39% for predicting no change", "least_change_taken_as_resolved": "26%"}, "mean bond length": {"bar": "missed, with an error in a change of 2.7% among films, against a bar of 2% and 22% for predicting no change", "least_change_taken_as_resolved": "4%"}, "mean coordination number": {"bar": "missed, with an error in a change of 13% (15% among films), against a bar of 10% and 69% for predicting no change", "least_change_taken_as_resolved": "17%"}}}, "atoms_in_the_cell": {"Hf": 28, "O": 68, "Si": 6}, "density_g_per_cm3": 8.106, "youngs_modulus_gpa": 132.006, "mean_coordination": 5.706, "mean_bond_length_angstrom": 2.033, "formation_energy_ev_per_atom": -3.586, "bulk_modulus_gpa": 118.402, "shear_modulus_gpa": 50.223, "failures": [], "structure_from_the_learned_potential": {"cubic_cell_side_angstrom": 10.883, "positions_angstrom": {"Hf": [[1.304, 2.856, 5.255], [0.184, 8.482, 5.184], [7.085, 1.803, 1.752], [4.669, 6.308, 2.314], [2.525, 9.441, 7.601], [1.759, 0.248, 2.884], [6.055, 1.483, 5.472], [7.763, 5.535, 1.055], [1.342, 9.801, 10.495], [3.187, 1.626, 7.981], [9.568, 0.56, 4.231], [4.022, 2.572, 2.51], [8.925, 2.128, 7.022], [4.565, 9.096, 4.52], [4.607, 0.382, 0.217], [2.908, 6.376, 5.611], [8.898, 5.837, 6.848], [9.463, 9.316, 7.834], [7.843, 8.167, 4.368], [6.807, 9.033, 1.207], [7.676, 4.441, 3.932], [9.277, 0.581, 10.221], [2.24, 4.711, 8.742], [0.205, 5.725, 3.837], [10.108, 3.141, 2.115], [4.15, 8.134, 10.266], [9.912, 8.777, 1.723], [6.205, 8.401, 7.693]], "O": [[3.138, 6.976, 0.958], [9.043, 2.706, 9.048], [0.971, 3.04, 1.106], [6.292, 8.268, 5.747], [2.631, 2.587, 9.8], [8.583, 9.942, 0.577], [4.209, 4.678, 9.134], [4.406, 9.046, 8.29], [5.187, 10.684, 5.592], [7.079, 10.118, 8.172], [9.26, 5.065, 2.761], [2.556, 1.985, 3.946], [6.247, 8.705, 3.196], [0.455, 10.239, 4.331], [8.843, 3.956, 6.142], [10.543, 1.683, 5.826], [1.493, 7.282, 4.329], [10.871, 1.417, 2.988], [5.518, 6.907, 8.948], [9.102, 9.161, 5.717], [2.614, 0.361, 6.633], [6.046, 10.878, 1.64], [8.998, 1.803, 0.96], [8.202, 7.654, 7.826], [5.681, 9.504, 10.465], [7.895, 6.217, 5.042], [3.237, 9.963, 3.425], [0.557, 7.825, 0.668], [6.902, 1.764, 7.534], [6.631, 5.909, 2.848], [8.697, 9.886, 3.168], [1.991, 3.147, 7.211], [4.161, 7.092, 4.003], [10.438, 6.486, 5.866], [5.63, 7.335, 0.806], [3.978, 4.495, 2.393], [9.354, 0.403, 8.106], [5.235, 2.255, 0.882], [7.222, 0.998, 10.142], [9.575, 5.296, 8.642], [9.908, 7.675, 3.521], [4.927, 0.899, 9.031], [0.589, 10.145, 1.525], [6.411, 4.685, 7.736], [10.32, 9.56, 9.667], [8.453, 2.317, 3.41], [1.036, 5.702, 2.064], [0.437, 3.565, 9.487], [3.218, 8.445, 5.97], [5.65, 1.891, 3.498], [6.692, 5.047, 10.344], [8.339, 7.503, 1.25], [7.145, 3.795, 1.944], [8.004, 0.96, 5.516], [1.581, 5.673, 10.308], [2.179, 6.144, 7.447], [4.658, 2.652, 6.733], [4.495, 5.313, 6.113], [3.017, 1.118, 1.452], [1.848, 4.803, 4.919], [0.481, 9.012, 7.136], [6.358, 3.666, 5.292], [10.829, 3.702, 3.997], [2.224, 8.335, 9.39], [3.299, 9.683, 0.428], [0.416, 1.039, 10.388], [2.369, 0.028, 9.094], [9.396, 4.432, 0.284]], "Si": [[6.533, 0.713, 8.713], [9.744, 4.054, 9.619], [5.701, 5.288, 9.111], [1.55, 6.522, 0.776], [1.18, 2.472, 10.514], [5.415, 4.117, 6.539]]}}, "structure_relaxed_by_dft": {"cubic_cell_side_angstrom": 10.861, "positions_angstrom": {"Hf": [[1.293, 2.844, 5.236], [0.18, 8.463, 5.179], [7.072, 1.803, 1.724], [4.67, 6.302, 2.317], [2.51, 9.41, 7.589], [1.752, 0.256, 2.876], [6.034, 1.48, 5.457], [7.757, 5.528, 1.067], [1.345, 9.778, 10.484], [3.171, 1.617, 7.952], [9.542, 0.562, 4.227], [4.01, 2.565, 2.488], [8.912, 2.12, 7.01], [4.555, 9.077, 4.513], [4.583, 0.383, 0.196], [2.894, 6.366, 5.589], [8.86, 5.823, 6.837], [9.44, 9.291, 7.831], [7.816, 8.144, 4.357], [6.789, 9.025, 1.198], [7.675, 4.416, 3.933], [9.273, 0.587, 10.202], [2.237, 4.709, 8.71], [0.182, 5.713, 3.841], [10.106, 3.144, 2.106], [4.139, 8.106, 10.241], [9.89, 8.769, 1.728], [6.197, 8.393, 7.683]], "O": [[3.132, 6.948, 0.97], [9.034, 2.701, 9.032], [1.005, 3.028, 1.119], [6.277, 8.246, 5.736], [2.654, 2.572, 9.776], [8.563, 9.948, 0.588], [4.211, 4.668, 9.104], [4.389, 9.014, 8.271], [5.171, 10.655, 5.609], [7.082, 10.104, 8.165], [9.235, 5.062, 2.752], [2.556, 1.987, 3.926], [6.221, 8.695, 3.187], [0.451, 10.213, 4.305], [8.81, 3.942, 6.109], [10.52, 1.67, 5.813], [1.481, 7.267, 4.31], [10.858, 1.427, 2.995], [5.525, 6.891, 8.933], [9.08, 9.15, 5.708], [2.573, 0.355, 6.61], [6.019, 0.002, 1.624], [8.998, 1.818, 0.951], [8.176, 7.628, 7.81], [5.673, 9.488, 10.426], [7.871, 6.197, 5.038], [3.233, 9.943, 3.408], [0.57, 7.814, 0.694], [6.897, 1.77, 7.517], [6.633, 5.912, 2.846], [8.666, 9.869, 3.163], [1.974, 3.145, 7.189], [4.156, 7.073, 4.011], [10.406, 6.467, 5.853], [5.621, 7.32, 0.8], [3.984, 4.491, 2.416], [9.346, 0.401, 8.087], [5.217, 2.252, 0.862], [7.21, 1.014, 10.13], [9.575, 5.288, 8.617], [9.874, 7.659, 3.525], [4.918, 0.888, 8.992], [0.574, 10.143, 1.519], [6.424, 4.69, 7.707], [10.291, 9.536, 9.664], [8.436, 2.308, 3.387], [1.009, 5.661, 2.059], [0.453, 3.554, 9.478], [3.19, 8.436, 5.947], [5.632, 1.876, 3.48], [6.7, 5.02, 10.323], [8.322, 7.502, 1.251], [7.119, 3.792, 1.941], [7.98, 0.966, 5.498], [1.586, 5.667, 10.281], [2.177, 6.161, 7.437], [4.647, 2.643, 6.728], [4.478, 5.304, 6.113], [3.0, 1.107, 1.427], [1.824, 4.79, 4.919], [0.47, 8.984, 7.13], [6.332, 3.653, 5.268], [10.776, 3.694, 4.007], [2.21, 8.31, 9.375], [3.296, 9.645, 0.432], [0.43, 1.038, 10.362], [2.381, 0.024, 9.083], [9.395, 4.429, 0.289]], "Si": [[6.525, 0.722, 8.697], [9.739, 4.05, 9.602], [5.709, 5.271, 9.095], [1.544, 6.495, 0.786], [1.209, 2.464, 10.502], [5.407, 4.108, 6.527]]}}, "run_times": ["melt and quench on the learned potential PET-MAD-S 1.6 (with VASP's single points, to correct its pressure), 5 runs (99 to 102 atoms): 6,500 to 8,728 s each on 4 vCPUs (AMD EPYC).", "r²SCAN+rVV10 relaxation in VASP, 6 runs (99 to 102 atoms): 274 to 486 s each on 16 vCPUs (AMD EPYC, Intel Xeon).", "r²SCAN response to a field in VASP, 4 runs (99 atoms): 993 to 1,808 s each on 16 vCPUs (AMD EPYC, Intel Xeon).", "r²SCAN+rVV10 force constants in VASP, 4 runs (99 atoms): 430 to 773 s each on 16 vCPUs (AMD EPYC, Intel Xeon).", "r²SCAN+rVV10 elastic constants in VASP, 6 runs (99 to 102 atoms): 820 to 2,600 s each on 16 vCPUs (AMD EPYC, Intel Xeon).", "HSE06 levels in VASP, 4 runs (99 atoms): 213 to 329 s each on 16 vCPUs (AMD EPYC, Intel Xeon).", "r²SCAN optical spectrum in VASP, 4 runs (99 atoms): 717 to 900 s each on 16 vCPUs (AMD EPYC).", "melt and quench on the learned potential PET-MAD-S 1.6 (99 atoms): 7,806 s on 4 vCPUs (AMD EPYC)."]}